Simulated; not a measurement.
{"formula": "Cs4CdSb2Cl12", "space_group": "R-3m", "property": "Seebeck coefficient against doping and temperature", "of": {"carriers": "holes"}, "method": {"name": "Boltzmann equation at a constant relaxation time, on r²SCAN's bands with spin–orbit coupling and without rVV10", "program": "The DFT code and BoltzTraP2 26.3.1", "known_error": "In our only tests with gaps over 1 eV in r²SCAN, on three oxides and TiCoSb, whose gaps reach 2.2 eV, it fell short of all 14 measured coefficients, typically by a third. Our checks add no k-points between the lines that a note describes, so a value can occasionally be off by several times what they show, above all where many bands cross near an edge, as in a supercell."}, "notes": ["Each mass is that of one parabolic band with as many holes and the same conductivity or Seebeck coefficient.", "The values without an axis are for grains of all orientations side by side.", "While one sign of carrier conducts, the coefficient depends on how the relaxation time changes with energy, and not on its length. The second set of values has scattering in proportion to the density of states, which in doped crystals missed measurements by more, nearly always falling short, and sometimes had the wrong sign.", "The highest power factor is sought among the dopings of 10¹⁷ to 10²¹ per cm³ that give the coefficient the carriers' own sign, and leave the Fermi level within 0.5 eV of the gap.", "Doping only moves the Fermi level in the static crystal's bands, which is crude at 10²¹ per cm³. Phonon drag and polarons are left out, and whether the crystal can be so doped or so heated isn't calculated.", "The remaining notes are on the crystal's structure and ground state.", "The gap of a halide in r²SCAN+rVV10 is typically 25 to 35% too narrow, by our tests."], "structure": {"cell": {"a": 7.505, "c": 36.646}, "sites": [["Cs", "6c", 0, 0, 0.1237], ["Cs", "6c", 0, 0, 0.3744], ["Cd", "3a", 0, 0, 0], ["Sb", "6c", 0, 0, 0.2446], ["Cl", "18h", 0.1601, 0.8399, 0.2071], ["Cl", "18h", 0.1621, 0.8379, 0.9586]], "relaxed_in": "r²SCAN+rVV10", "starting_structure": "a calculated one from the Open Quantum Materials Database"}, "values": {"net_doping_per_cm3": [1e+18, 1e+19, 1e+20, 1e+21], "seebeck_coefficient_microvolt_per_K": {"300 K": [651, 453, 255, 58], "600 K": [698, 500, 301, 99], "900 K": [725, 526, 327, 126]}, "seebeck_coefficient_with_scattering_by_density_of_states_microvolt_per_K": {"300 K": [629, 431, 239, 91], "600 K": [719, 521, 325, 140], "900 K": [755, 557, 358, 159]}, "seebeck_coefficient_by_axis_microvolt_per_K": {"a": {"300 K": [653, 454, 257, 63], "600 K": [703, 504, 306, 106], "900 K": [730, 532, 333, 133]}, "c": {"300 K": [646, 448, 250, 46], "600 K": [686, 487, 288, 79], "900 K": [707, 508, 309, 103]}}, "conductivity_over_relaxation_time_1e18_per_ohm_m_s": {"300 K": [0.02, 0.2, 2.0, 15], "600 K": [0.016, 0.16, 1.6, 13], "900 K": [0.014, 0.14, 1.4, 12]}, "conductivity_over_relaxation_time_by_axis_1e18_per_ohm_m_s": {"a": {"300 K": [0.022, 0.22, 2.1, 17], "600 K": [0.018, 0.18, 1.7, 15], "900 K": [0.016, 0.16, 1.6, 14]}, "c": {"300 K": [0.017, 0.17, 1.7, 12], "600 K": [0.013, 0.13, 1.2, 9.4], "900 K": [0.01, 0.1, 1.0, 8.1]}}, "fermi_level_below_the_valence_band_top_eV": {"300 K": [-0.14, -0.08, -0.02, 0.08], "600 K": [-0.32, -0.2, -0.08, 0.08], "900 K": [-0.52, -0.34, -0.16, 0.06]}, "conductivity_mass_in_electron_masses": {"300 K": [1.4, 1.4, 1.4, 1.9], "600 K": [1.8, 1.8, 1.8, 2.2], "900 K": [2.0, 2.0, 2.0, 2.3]}, "seebeck_mass_in_electron_masses": {"300 K": [3.4, 3.4, 3.3, 2.0], "600 K": [2.4, 2.4, 2.4, 1.8], "900 K": [2.0, 2.0, 2.0, 1.6]}, "highest_power_factor_over_relaxation_time_1e10_W_per_m_K2_s": {"300 K": 15, "600 K": 19, "900 K": 23}, "doping_at_that_power_factor_per_cm3": {"300 K": 2e+20, "600 K": 4e+20, "900 K": 5e+20}, "seebeck_coefficient_at_that_power_factor_microvolt_per_K": {"300 K": 180, "600 K": 190, "900 K": 190}, "gap_of_these_bands_eV": 2.69}, "ground_state": {"method": "r²SCAN+rVV10", "program": "dft", "energy_above_hull_meV_per_atom": 0, "magnetic_order": "none"}, "notes_on_the_results": {"notes": ["The bands have a gap of 2.69 eV, against a gap of 2.73 eV without spin–orbit coupling.", "The sums count the calculated bands' states within 1.2 eV of the band edges, with BoltzTraP2's limit on the Fermi function's argument (fd._FD_XMAX) set to 60. For the second set, our script finds the mean squared velocity at each energy in bins of 0.005 meV, on up to eight randomly shifted k-meshes.", "BoltzTraP2 interpolated the bands from 1,070 k-points that symmetry leaves distinct, and misses further points near the edges by about 1 meV. The crystal's lattice planes lie up to 12.2 Å apart, so each k-point near a band edge was put on a line of 16 across the zone, at right angles to those planes. As a check, the sums were repeated with lines of half as many, and with a Fourier series that is smoother from one line to the next, each time with other random shifts. That changes the given tables of Seebeck coefficients and conductivities by 1% or less, with a coefficient's size taken as at least 86 μV/K and at most 500."]}, "run_times": {"this_property": ["r²SCAN single point, 2 runs (19 atoms): 12 s (25 k-points) and 17 s (64 k-points) on 4 vCPUs (AMD EPYC).", "r²SCAN single point with band energies (19 atoms, 25 k-points, bands at 26 k-points): 12 s on 16 vCPUs (AMD EPYC).", "r²SCAN single point with band energies (19 atoms, 25 k-points, bands at 5 k-points): 15 s on 4 vCPUs (AMD EPYC).", "r²SCAN+SOC single point with band energies, 3 runs (19 atoms, 25 k-points): from 19 s (bands at 10 k-points) to 66 s (bands at 95 k-points) on 16 vCPUs (Intel Xeon), summing to 2.2 min.", "r²SCAN+SOC single point with band energies, 5 runs (19 atoms, 25 k-points): from 2.1 min (bands at 186 k-points) to 5.1 min (bands at 185 k-points) on 16 vCPUs (Intel Xeon), summing to 18 min.", "BoltzTraP2, band interpolation and Boltzmann transport, 3 runs (19 atoms, 6 bands): from 8 s (542 irreducible k-points) to 13 s (1,070 irreducible k-points) on 4 vCPUs (AMD EPYC), summing to 31 s.", "Together these used 5.6 vCPU-hours."]}}